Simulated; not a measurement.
{"material": "amorphous SiO₂/largely crystalline HfO₂ with an oxide layer of Cs", "family": "dipole layers between amorphous silica and largely crystalline hafnia", "design": {"dopant": "Cs", "codopant": null, "share": 50}, "added_cations_1e14_per_cm2": {"Cs": 7.26}, "method": "Learned potentials made this structure. NEP89 quenched the two films, and PET-MAD relaxed them, and then, with every mass set to 25 u, melted the middle of the stack at 5000 K, held it at 3200 K for 4.5 ps, cooled it to 1400 K in 9 ps and then to 100 K, and relaxed it. r²SCAN at 500 eV (PAW, Γ point, dipole correction) then relaxed it for up to 12 steps, towards 0.12 eV/Å. Atoms tagged 0 stayed where the potentials put them, and those tagged 2 moved as one body. The undoped stacks' and crystalline oxides' values were calculated beforehand in the DFT code, with the same PAW files. A threshold shift is the vacuum step of a blank, which is the same stack with a layer of HfO₂, less this stack's.", "check_against_measurements": "This method missed its check: for six elements, differences between mean shifts were 0.32 V off, where 0.25 was allowed and predicting no change gives 0.44. That supports a large change's direction, and not its size. The other quantities are unchecked. No measured shift was compared for Cs.", "limits": "There is no silicon channel, gate metal or fixed charge, and the layer was put at the interface by hand. The potentials have no explicit long-range electrostatics. PET-MAD's energies favour large dipoles more than r²SCAN's do, so it probably exaggerates differences between layers. The slab's free faces can set its gap. The melt's height is fixed by an assumed volume for each oxide, which the added thickness mostly repeats.", "note": "This is one small glass. Its step scatters from glass to glass by 0.6 to 1.2 V, depending on the layer, so only the mean of many is a prediction. A state's shares are as the DFT code divides it among the atoms, and another division would give other shares.", "zero_of_the_shifts": "The blank only adds HfO₂ to HfO₂, which should shift nothing, yet its vacuum step lies 0.26 ± 0.05 V from that of the stack with no layer, for an unknown cause. So the zero of these shifts is unsure by about that much, and those from the blank were mostly more negative than the measured ones.", "threshold_shift_of_all_cells_V": {"mean": -2.41, "standard_error": 0.131, "cells": 118, "mean_from_the_stack_with_no_layer": -2.133}, "r2SCAN": {"vacuum_step_hafnia_less_silica_eV": 0.369, "slab_gap_eV": 3.825, "highest_filled_state_shares": {"O": 0.92, "Si": 0.0, "Hf": 0.05, "Cs": 0.03}, "lowest_empty_state_shares": {"O": 0.64, "Si": 0.21, "Hf": 0.01, "Cs": 0.13}, "threshold_shift_V": -2.313, "largest_force_left_eV_per_angstrom": 0.487, "dopants": {"Cs": {"effective_coordination_number": 5.13, "oxygen_bond_angstrom": 3.015, "share_of_its_oxygens_on_Si": 0.67, "share_of_its_oxygens_on_Hf": 0.33}}, "Si_O_Si_bridges": 47, "oxygens_on_one_Si": 3, "O_O_bonds": 0}, "structure_from_the_learned_potentials": {"cell_angstrom": [10.5, 10.5, 31.0], "elements": "O O O O O Si Si O Si Si Si Si O O O O O O Si O O O Si O Si Si O Si Si O O O O O O Si O O O O Si O O O O Si Si Si O O O Si Si Si O O O O O O O Si O O O Si O O Si Si O O Hf Hf O Hf Hf O Hf O O O O O Hf O O O O Hf O O Hf Hf Hf Hf Hf O Hf O O Hf Hf O O O O O O O O Hf O O Hf O Hf O O O O O Hf O O Hf O O O O O Hf O O O O Hf O Hf O O O Hf O O O O Cs Cs Cs O Cs Cs Cs Cs Cs", "tags": "111000101010110100111100010011000101110011101011010100111101110001110000212121122211121111122121111122212111222222222221211111122122211121121222111111111111", "positions_angstrom": [[7.392, 0.636, 9.913], [1.02, 7.937, 9.595], [9.499, 8.996, 13.793], [3.056, 2.138, 5.514], [9.836, 2.84, 7.807], [6.588, 8.017, 8.764], [9.942, 7.505, 13.023], [6.633, 6.939, 7.56], [3.111, 9.903, 10.275], [5.746, 5.693, 7.072], [2.019, 6.613, 14.301], [9.728, 3.36, 6.253], [9.542, 9.513, 10.449], [3.674, 2.136, 13.004], [7.892, 8.933, 8.609], [4.047, 0.654, 10.678], [4.562, 0.267, 6.682], [6.863, 2.815, 7.747], [7.082, 8.17, 11.969], [9.865, 0.884, 12.374], [2.595, 6.446, 15.744], [6.681, 7.672, 10.379], [1.737, 2.535, 6.348], [1.404, 1.349, 7.424], [3.181, 6.99, 6.927], [1.808, 6.546, 9.481], [0.522, 5.616, 8.756], [4.098, 9.515, 7.548], [0.536, 9.002, 10.725], [4.306, 10.063, 13.053], [2.936, 9.624, 8.7], [5.341, 8.984, 8.437], [10.031, 4.957, 6.378], [1.6, 10.21, 10.76], [1.696, 6.51, 6.526], [9.993, 2.182, 11.41], [3.656, 8.558, 11.041], [3.091, 7.636, 13.474], [3.284, 7.019, 8.562], [5.412, 4.876, 8.433], [4.454, 1.031, 12.238], [0.206, 1.854, 9.968], [5.641, 7.835, 12.715], [1.871, 3.975, 7.116], [0.409, 3.464, 11.932], [6.883, 3.196, 6.152], [8.778, 10.373, 13.29], [1.005, 5.024, 12.053], [3.531, 8.483, 6.425], [0.577, 8.232, 12.087], [0.426, 2.668, 5.392], [4.137, 8.497, 12.603], [5.512, 3.273, 8.547], [0.095, 1.511, 8.38], [10.204, 5.932, 12.201], [8.284, 7.228, 12.506], [1.996, 5.604, 10.801], [0.431, 7.064, 14.32], [6.562, 4.777, 6.023], [6.066, 1.473, 12.132], [8.384, 2.651, 11.202], [8.546, 10.15, 9.364], [9.449, 0.382, 8.282], [4.343, 6.039, 6.347], [8.344, 2.953, 5.545], [6.963, 1.876, 10.853], [5.923, 2.901, 10.065], [7.547, 9.705, 12.279], [0.892, 5.282, 7.218], [4.426, 1.811, 6.305], [4.299, 2.592, 7.728], [5.72, 2.302, 5.457], [7.374, 1.766, 25.178], [1.963, 0.153, 20.174], [2.121, 0.622, 25.597], [0.517, 3.029, 21.387], [3.873, 1.773, 25.177], [5.611, 4.302, 21.952], [9.051, 5.445, 20.369], [2.118, 5.876, 25.605], [0.37, 3.026, 23.599], [9.121, 8.316, 25.547], [4.327, 6.922, 19.622], [10.471, 4.038, 19.81], [5.834, 0.151, 20.241], [5.626, 0.622, 25.601], [9.202, 0.264, 18.068], [9.115, 9.32, 21.856], [3.903, 9.715, 20.031], [7.198, 2.918, 21.479], [0.494, 9.301, 19.806], [0.368, 5.551, 23.791], [3.869, 7.026, 25.175], [0.376, 7.906, 21.361], [9.122, 9.684, 24.068], [3.828, 3.187, 21.529], [5.662, 5.629, 20.264], [7.305, 4.155, 19.922], [9.167, 10.443, 19.903], [2.456, 1.095, 18.435], [9.119, 5.874, 25.608], [0.37, 1.769, 25.178], [5.622, 9.687, 24.072], [5.721, 9.455, 21.946], [5.621, 5.878, 25.604], [2.113, 9.524, 21.938], [7.375, 6.638, 19.9], [2.118, 4.236, 21.967], [7.373, 0.301, 23.78], [5.62, 3.064, 25.552], [9.122, 3.061, 25.56], [2.12, 9.69, 24.069], [2.118, 8.317, 25.541], [0.37, 8.277, 23.588], [7.372, 7.023, 25.177], [0.37, 0.304, 23.782], [9.12, 4.433, 24.086], [7.38, 3.024, 23.599], [5.617, 8.318, 25.547], [2.158, 7.037, 21.352], [3.872, 8.278, 23.589], [2.43, 1.878, 21.116], [3.998, 2.32, 18.278], [7.717, 1.3, 20.502], [4.269, 3.91, 19.65], [7.414, 8.035, 21.499], [4.058, 2.949, 16.539], [7.376, 8.273, 23.591], [3.87, 5.55, 23.792], [5.612, 6.922, 21.8], [3.874, 0.304, 23.785], [5.621, 4.438, 24.083], [2.123, 3.064, 25.552], [5.373, 1.797, 21.367], [9.084, 3.903, 21.942], [7.321, 9.31, 19.861], [0.369, 7.025, 25.174], [0.086, 1.228, 20.662], [3.842, 8.076, 21.367], [9.12, 0.617, 25.598], [5.487, 1.047, 18.448], [7.373, 5.55, 23.791], [2.118, 4.437, 24.081], [3.873, 3.026, 23.595], [8.29, 0.789, 14.459], [10.301, 6.802, 19.704], [9.09, 6.726, 21.918], [4.974, 4.631, 13.392], [8.34, 2.671, 17.384], [1.605, 2.207, 14.885], [1.978, 5.194, 13.36], [8.435, 5.264, 9.902], [5.765, 0.861, 15.337], [9.984, 8.403, 16.839], [2.014, 5.513, 18.411], [4.14, 8.468, 17.21]]}, "structure_after_r2SCAN": {"cell_angstrom": [10.5, 10.5, 31.0], "elements": "O O O O O Si Si O Si Si Si Si O O O O O O Si O O O Si O Si Si O Si Si O O O O O O Si O O O O Si O O O O Si Si Si O O O Si Si Si O O O O O O O Si O O O Si O O Si Si O O Hf Hf O Hf Hf O Hf O O O O O Hf O O O O Hf O O Hf Hf Hf Hf Hf O Hf O O Hf Hf O O O O O O O O Hf O O Hf O Hf O O O O O Hf O O Hf O O O O O Hf O O O O Hf O Hf O O O Hf O O O O Cs Cs Cs O Cs Cs Cs Cs Cs", "tags": "111000101010110100111100010011000101110011101011010100111101110001110000212121122211121111122121111122212111222222222221211111122122211121121222111111111111", "positions_angstrom": [[7.396, 0.626, 9.928], [1.031, 7.924, 9.596], [9.504, 8.97, 13.755], [3.056, 2.138, 5.514], [9.836, 2.84, 7.807], [6.588, 8.017, 8.764], [9.966, 7.483, 12.981], [6.633, 6.939, 7.56], [3.14, 9.841, 10.296], [5.746, 5.693, 7.072], [2.012, 6.505, 14.284], [9.728, 3.36, 6.253], [9.557, 9.492, 10.437], [3.583, 1.888, 13.074], [7.892, 8.933, 8.609], [4.127, 0.534, 10.721], [4.562, 0.267, 6.682], [6.863, 2.815, 7.747], [7.079, 8.083, 11.966], [9.813, 0.853, 12.361], [2.469, 6.151, 15.739], [6.686, 7.645, 10.365], [1.737, 2.535, 6.348], [1.404, 1.349, 7.424], [3.181, 6.99, 6.927], [1.822, 6.533, 9.478], [0.522, 5.616, 8.756], [4.098, 9.515, 7.548], [0.557, 9.0, 10.717], [4.411, 9.922, 13.078], [2.936, 9.624, 8.7], [5.341, 8.984, 8.437], [10.031, 4.957, 6.378], [1.631, 10.2, 10.761], [1.696, 6.51, 6.526], [9.976, 2.168, 11.412], [3.615, 8.469, 11.075], [3.099, 7.612, 13.587], [3.284, 7.019, 8.562], [5.412, 4.876, 8.433], [4.502, 0.918, 12.299], [0.198, 1.828, 9.969], [5.656, 7.691, 12.698], [1.871, 3.975, 7.116], [0.39, 3.457, 11.886], [6.883, 3.196, 6.152], [8.729, 10.318, 13.264], [1.038, 4.986, 12.003], [3.531, 8.483, 6.425], [0.618, 8.259, 12.095], [0.426, 2.668, 5.392], [4.164, 8.369, 12.625], [5.512, 3.273, 8.547], [0.095, 1.511, 8.38], [10.265, 5.945, 12.12], [8.321, 7.181, 12.475], [2.028, 5.557, 10.755], [0.448, 7.025, 14.272], [6.562, 4.777, 6.023], [6.077, 1.442, 12.155], [8.374, 2.635, 11.192], [8.549, 10.149, 9.37], [9.449, 0.382, 8.282], [4.343, 6.039, 6.347], [8.344, 2.953, 5.545], [6.942, 1.869, 10.87], [5.909, 2.873, 10.054], [7.514, 9.628, 12.263], [0.892, 5.282, 7.218], [4.426, 1.811, 6.305], [4.299, 2.592, 7.728], [5.72, 2.302, 5.457], [6.931, 0.504, 25.171], [1.515, -1.123, 20.119], [1.678, -0.639, 25.591], [0.048, 1.843, 21.332], [3.43, 0.511, 25.171], [5.173, 3.084, 21.933], [8.604, 4.254, 20.326], [1.675, 4.614, 25.599], [-0.072, 1.764, 23.592], [8.678, 7.054, 25.54], [3.925, 5.736, 19.606], [10.053, 2.837, 19.751], [5.382, -1.028, 20.303], [5.183, -0.64, 25.594], [8.663, -0.918, 18.075], [8.665, 8.091, 21.838], [3.484, 8.503, 20.101], [6.773, 1.725, 21.474], [-0.001, 8.086, 19.796], [-0.074, 4.289, 23.784], [3.426, 5.764, 25.168], [-0.077, 6.686, 21.357], [8.679, 8.422, 24.062], [3.435, 1.974, 21.493], [5.228, 4.398, 20.238], [6.892, 2.938, 19.9], [8.699, 9.253, 19.923], [1.984, -0.584, 18.209], [8.676, 4.612, 25.601], [-0.073, 0.507, 25.172], [5.179, 8.425, 24.066], [5.288, 8.209, 21.95], [5.178, 4.616, 25.598], [1.653, 8.318, 21.917], [6.936, 5.445, 19.866], [1.678, 2.887, 21.97], [6.93, -0.961, 23.773], [5.177, 1.802, 25.546], [8.679, 1.799, 25.554], [1.677, 8.428, 24.062], [1.675, 7.055, 25.534], [-0.073, 7.015, 23.581], [6.929, 5.761, 25.171], [-0.073, -0.958, 23.776], [8.678, 3.171, 24.079], [6.937, 1.762, 23.592], [5.174, 7.057, 25.54], [1.712, 5.819, 21.34], [3.429, 7.016, 23.582], [2.152, 0.862, 20.393], [3.262, 0.98, 18.418], [7.281, 0.075, 20.588], [3.88, 2.737, 19.642], [6.956, 6.816, 21.487], [3.262, 1.741, 16.704], [6.933, 7.011, 23.584], [3.427, 4.288, 23.785], [5.178, 5.675, 21.792], [3.431, -0.958, 23.778], [5.178, 3.176, 24.076], [1.68, 1.802, 25.546], [4.94, 0.575, 21.46], [8.667, 2.685, 21.901], [6.854, 8.123, 19.857], [-0.074, 5.763, 25.168], [-0.272, -0.008, 20.707], [3.414, 6.837, 21.374], [8.677, -0.644, 25.592], [4.896, -0.101, 18.566], [6.93, 4.288, 23.784], [1.675, 3.175, 24.075], [3.43, 1.764, 23.589], [8.225, 0.708, 14.446], [9.878, 5.588, 19.666], [8.65, 5.495, 21.892], [4.29, 3.77, 14.969], [9.114, 1.631, 17.172], [1.625, 0.22, 14.653], [2.011, 5.159, 13.294], [8.411, 5.24, 9.963], [5.901, 0.001, 15.772], [9.83, 7.27, 17.026], [1.685, 4.472, 18.366], [4.218, 7.549, 17.432]]}, "run_times": ["melt and quench of 2 cells with the learned potential PET-MAD, 64 runs (156 atoms): 2,062 to 5,764 s each on 4 vCPUs (AMD EPYC, Intel Xeon).", "r²SCAN relaxation, 125 runs (156 atoms): 145 to 1,074 s each on 16 vCPUs (AMD EPYC, Intel Xeon).", "HSE06 single point, 4 runs (156 atoms): 440 to 993 s each on 16 vCPUs (AMD EPYC, Intel Xeon)."]}